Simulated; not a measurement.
{"formula": "CaMg2", "space_group": "P6_3/mmc", "property": "relaxed structure and ground state", "method": {"name": "rVV10", "program": "VASP 6.6.1", "in_general": "The crystal is relaxed with density functional theory in VASP, a plane-wave PAW code, using rVV10, a nonlocal van der Waals functional, with spin. DFT starts from a learned potential's guess (PET-MAD or PET-OMat) where that lies near the starting structure, and from the starting structure too where the guess goes far. A few collinear magnetic orders are tried wherever a moment survives, and the relaxation keeps the starting symmetry unless such an order lowers it. All this is at 0 K, for perfectly ordered crystals, without zero-point energy, spin–orbit coupling or a Hubbard U. VASP gives the energies, forces and stresses, and our own optimiser moves the atoms and the cell, with the stress corrected for the finite cutoff."}, "structure": {"cell": {"a": 6.2, "c": 9.955}, "sites": [["Ca", "4f", "1/3", "2/3", 0.062], ["Mg", "2a", 0, 0, 0], ["Mg", "6h", 0.8311, 0.6622, 0.25]], "relaxed_in": "rVV10", "starting_structure": "a measured one from the Crystallography Open Database", "before_relaxation": {"space_group": "P6_3/mmc", "cell": {"a": 6.261, "c": 10.157}, "sites": [["Ca", "4f", "1/3", "2/3", 0.0619], ["Mg", "2a", 0, 0, 0], ["Mg", "6h", 0.8313, 0.6626, 0.25]]}}, "values": {"volume_Å3_per_atom": 27.62, "density_g_per_cm3": 1.78, "formation_energy_eV_per_atom": -0.122, "band_gap_eV": 0.0, "magnetic_order": "none"}, "measured": ["Measured at an unlisted temperature: a = 6.261 Å and c = 10.157 Å (Amerioun et al., Inorganic Chemistry, 2003; COD 4313238). The relaxed volume is 3.9% smaller. In the measured cell, the relaxed fractional coordinates put every atom within 0.01 Å of its measured place."], "notes_on_the_results": {"notes": ["Relaxed CaMg₂: space group P6_3/mmc, 12 atoms in the primitive cell, 27.62 Å³ per atom, 1.78 g/cm³", "Neighbours: Ca has 12 Mg (3 at 3.57, 6 at 3.62 and 3 at 3.63 Å) and 4 Ca (1 at 3.74 and 3 at 3.79 Å). Mg1 has 6 Mg at 3.08 Å and 6 Ca at 3.63 Å [icosahedron]. Mg2 has 6 Mg (2 at 3.06, 2 at 3.08 and 2 at 3.14 Å) and 6 Ca (2 at 3.57 and 4 at 3.62 Å) [icosahedron].", "Formation energy: −0.122 eV per atom, from fcc Ca (space group Fm-3m) and hcp Mg (space group P6_3/mmc).", "Magnetism: no moments survive from a start with parallel spins.", "Band gap (rVV10): none, so it is a metal. The density of states at the Fermi level, averaged over about 0.1 eV, is 0.59 per eV per atom."]}, "run_times": {"this_calculation": ["VASP, rVV10 single point, 2 runs (12 atoms): 53 s (18 k-points, spin-polarised, light settings) and 2.1 min (196 k-points) on 16 vCPUs (Intel Xeon).", "The learned potential PET-OMat, finite-difference Hessian to precondition DFT's relaxation, 2 runs (12 atoms): 8 to 10 s each on 4 vCPUs (AMD EPYC).", "VASP, rVV10 relaxation, 2 runs (12 atoms, 4 steps): 4.6 min (75 k-points) and 5.2 min (196 k-points) on 16 vCPUs.", "VASP, rVV10 single point with band energies (12 atoms, 196 k-points, bands at 60 k-points): 3.1 min on 16 vCPUs (Intel Xeon).", "Together these used 4.3 vCPU-hours."]}}